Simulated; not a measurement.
{"formula": "Na4Np3VS8", "space_group": "R-3m", "property": "electric field gradients and quadrupole couplings", "method": {"name": "r²SCAN", "program": "dft", "known_error": "In our tests on 74 crystals, none a known magnet or with a U, 83 quadrupole couplings lay typically 10% from the measured ones, but small ones can be far off, and in four salts with nearly degenerate d orbitals Fe's Mössbauer splittings were mostly 1.6 to 3 times too large."}, "notes": ["The gradients are for atoms at rest. Vzz is the tensor's principal value of largest size. A coupling is the size of eQVzz/h, for the isotope's tabulated quadrupole moment Q (Stone, IAEA, INDC(NDS)-0833, 2021). A site's number counts its element's sites in the structure's order.", "Spin–orbit coupling is left out, which can move the gradients at and beside Np. In our tests it moved some heavy elements' by next to nothing, and Bi's in Bi₂Se₃ by over half.", "The gradients are those of the magnetic state, whose order, uneven filling of the orbitals or slight distortion can give a site a gradient or an asymmetry that the structure's symmetry forbids. Where it makes a site's atoms differ, the largest is given. An NQR line leaves out the hyperfine field of that order, which would split it.", "The remaining notes are on the crystal's structure and ground state.", "A partly filled 5f shell has several states in r²SCAN, and a calculation can end in one that is up to 0.1 eV per atom above the lowest, with another gap and another ranking of the magnetic orders.", "The ground state's moments on neptunium are the spins alone, without the orbital moments that spin–orbit coupling brings. The real moments on neptunium, and their order, may be quite different, or they may vanish.", "Without a U, r²SCAN can turn an insulating sulfide or selenide with moments into a metal, as r²SCAN did GaV₄S₈ in our tests, though most such metals had no gap in HSE06 either.", "r²SCAN can give a metal moments that are too large, or that the real one lacks, and can choose the wrong order."], "caution": "Some of these results are doubtful; see the notes after them.", "values": {"sites": {"Na1": {"Vzz_1e21_V_per_m2": -0.12, "asymmetry": 0.0, "Vzz_axis": "along c", "isotope": "23Na", "quadrupole_coupling_size_MHz": 0.309, "highest_NQR_line_MHz": 0.154}, "Na2": {"Vzz_1e21_V_per_m2": -0.26, "asymmetry": 0.21, "Vzz_axis": "at 69° to its shortest bond (to S)", "isotope": "23Na", "quadrupole_coupling_size_MHz": 0.645, "highest_NQR_line_MHz": 0.325}, "Np": {"Vzz_1e21_V_per_m2": null}, "V": {"Vzz_1e21_V_per_m2": -0.82, "asymmetry": 0.0, "isotope": "51V", "quadrupole_coupling_size_MHz": 1.04, "highest_NQR_line_MHz": 0.222}, "S1": {"Vzz_1e21_V_per_m2": 0.46, "asymmetry": 0.0, "isotope": "33S", "quadrupole_coupling_size_MHz": 0.766, "highest_NQR_line_MHz": 0.383}, "S2": {"Vzz_1e21_V_per_m2": 3.06, "asymmetry": 0.1, "isotope": "33S", "quadrupole_coupling_size_MHz": 5.14, "highest_NQR_line_MHz": 2.57}}}, "structure": {"cell": {"a": 7.895, "c": 19.971}, "sites": [["Na", "3a", 0, 0, 0], ["Na", "9e", 0.5, 0, 0], ["Np", "9d", 0.5, 0, 0.5], ["V", "3b", 0, 0, 0.5], ["S", "6c", 0, 0, 0.2453], ["S", "18h", 0.1607, 0.8393, 0.5751]], "relaxed_in": "r²SCAN", "starting_structure": "a calculated one from the Alexandria database"}, "ground_state": {"method": "r²SCAN", "program": "dft", "energy_above_hull_meV_per_atom": 20, "magnetic_order": "ferrimagnetic", "kind_of_order_is_decided_in_this_method": false}, "notes_on_the_results": {"notes": ["In 10²¹ V/m², Vzz comes out as −8.58 (asymmetry 0.82) at Np. That isn't given as a value, since the f shell may be partly filled, and this calculation can't be relied on for which of its orbitals are filled.", "At V, S1 and S2, a coarser mesh of k-points may change the gradient by up to a quarter, or by 0.04 × 10²¹ V/m² where it is small.", "Where the asymmetry is near 1, Vzz's sign and axis say little.", "The remaining notes are on the crystal's structure and ground state.", "The magnetic order is undecided, since the lowest states are too close to rank with confidence.", "The ground state's Fermi level lies about 0.3 eV below a gap of about 0.5 eV, with 1 hole between them for every 16 atoms. r²SCAN puts the filled 5f levels of neptunium too high and the empty ones too low, which can close a gap, and then makes its magnetic order unreliable."]}, "run_times": {"this_property": ["r²SCAN single point with electric field gradients, 2 runs (16 atoms, spin-polarised): 71 s (320 k-points) and 2.7 min (8×8×8 k-mesh) on 16 vCPUs (Intel Xeon)."]}}